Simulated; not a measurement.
{"formula": "Cs2NaAl3F12", "space_group": "R-3m", "property": "surface energy and band edges", "of": {"face": "(1 0 -1 1)", "terminations": ["half a plane of F, with CsF at 0.47 Å beneath it as cut", "half a plane of F, with 3 F at 1.25 Å beneath it as cut"]}, "method": {"name": "r²SCAN on a slab", "program": "dft"}, "notes": ["The cut leaves half of one plane on each side, and a face that ends in a whole plane can have very different values.", "The cut breaks 22.2 Cs–F (3.03 to 3.55 Å), 4.4 Al–F (1.83 Å) and 2.2 Na–F (2.28 Å) bonds per nm², for the two new faces together.", "The slab's two sides differ, so its energy and stress are their means, and any pair of numbers is in the order of the terminations.", "The slab is bare and stoichiometric. A learned potential (PET-OMat) chose its cut.", "The remaining notes are on the crystal's structure and ground state.", "The gap of a halide in r²SCAN is typically 25 to 35% too narrow, by our tests."], "caution": "Some of these results are doubtful; see the notes after them.", "values": {"mean_surface_energy_J_per_m2": null, "ionisation_energy_eV": null, "electron_affinity_eV": null}, "structure": {"cell": {"a": 7.026, "c": 18.229}, "sites": [["Cs", "6c", 0, 0, 0.3785], ["Na", "3a", 0, 0, 0], ["Al", "9d", 0.5, 0, 0.5], ["F", "18h", 0.1251, 0.8749, 0.173], ["F", "18h", 0.1545, 0.8455, 0.9295]], "relaxed_in": "r²SCAN", "starting_structure": "a measured one from the Crystallography Open Database", "slab": {"atoms": 108, "thickness_A": 17.3, "surface_cell": {"a": 7.03, "b": 12.81, "gamma": 90.0}}}, "ground_state": {"method": "r²SCAN", "program": "dft", "energy_above_hull_meV_per_atom": 0, "magnetic_order": "none"}, "notes_on_the_results": {"notes": ["As cut, the slab has an electric field inside, from a polar cut or from charge that passes between its sides, and it wasn't relaxed. Another termination of this face needn't have one. Such a field tilts a slab's levels, and makes its energy depend on its thickness. So its figures are unreliable, and none is given as a value."], "on_the_method": {"known_error": "None applies, since it gives no value."}}, "run_times": {"this_property": ["The learned potential PET-OMat, first guess at the structure, which DFT may not use (18 atoms): 9 s on 4 vCPUs (AMD EPYC).", "The learned potential PET-OMat, screening and relaxations of candidate slabs, 4 runs (at most 128 atoms): from 3.3 min (1 face) to 12 min (12 faces) on 16 vCPUs (AMD EPYC), summing to 25 min.", "r²SCAN relaxation in a fixed cell, 8 runs (cell with vacuum): from 45 s (54 atoms, 9 k-points, 12 steps) to 82 s (90 atoms, 6 k-points, 9 steps) on 16 vCPUs (AMD EPYC), summing to 7.5 min.", "r²SCAN single point, 18 runs: from 14 s (54 atoms, 4 k-points, cell with vacuum) to 5.4 min (108 atoms, 40 k-points, cell with vacuum) on 16 vCPUs (AMD EPYC), summing to 16 min.", "r²SCAN single point, 7 runs: from 10 s (18 atoms, 42 k-points) to 36 s (72 atoms, 2 k-points, cell with vacuum) on 4 vCPUs (AMD EPYC), summing to 2.4 min.", "r²SCAN single point with band energies, 4 runs (cell with vacuum): from 54 s (72 atoms, 9 k-points, bands at 16 k-points) to 87 s (90 atoms, 6 k-points, bands at 14 k-points) on 16 vCPUs (AMD EPYC), summing to 5.0 min.", "r²SCAN single point with band energies, 2 runs (18 atoms, bands at 1 k-point): 6 s (25 k-points) and 7 s (3×3×3 k-mesh) on 4 vCPUs (AMD EPYC).", "HSE06 single point with band energies (18 atoms, 25 k-points, bands at 2 k-points): 14 s on 16 vCPUs (AMD EPYC).", "HSE06 single point, 3 runs (cell with vacuum): from 37 s (72 atoms, 2 k-points) to 53 s (54 atoms, 4 k-points) on 16 vCPUs (AMD EPYC), summing to 2.2 min.", "Together these used 15 vCPU-hours.", "These runs were for 6 cuts of its faces together."]}}